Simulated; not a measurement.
{"material": "amorphous Al₀.₉La₀.₁O₁.₅ on monolayer MoS₂", "family": "amorphous insulators on monolayer channels", "design": {"channel": "MoS2", "host": "Al", "guest": "La", "share": 0.1, "nitrogen": 0}, "what": "one periodic stack of amorphous Al₀.₉La₀.₁O₁.₅ and monolayer MoS₂, with two interfaces", "formula": "Al47La5Mo12H8O82S24", "method": "A stack is periodic, with one perfect trigonal prismatic sheet of 12 formula units between the two faces of a film of the insulator. The film was melted and quenched alone by the learned potential PET-MAD, with every mass set to 25 u, and four hydrogens on each face, which extra anions balance (two H₂O in an oxide). Restraints kept it within 21 Å, the anions apart, and each hydrogen on an anion near its face. That potential, with D3's dispersion, laid the sheet on the film and set the stack's height. Then r²SCAN+rVV10 relaxed its atoms for up to about eight steps at Γ, and r²SCAN at one other k-point lined up the sheet and the film's middle by the potentials at their atoms. The insulator's edges are medians over 6 cells of the glass alone, which PET-MAD quenched and r²SCAN relaxed. They are from PBE0 with 1/ε∞ of exact exchange, in one snapshot of PET-MAD's zero-point and 300 K vibrations. The sheet is cut from the 2H crystal, as r²SCAN+rVV10 relaxes that. Its edges are the free sheet's in HSE06, each moved as spin–orbit coupling moves r²SCAN's. The code is our DFT code, but for the crystal, the spin–orbit shifts and the glass's ε∞, which are VASP's.", "check_against_measurements": {"summary": "This method failed its check, against 20 barriers for holes by photoemission on MoS₂ and WS₂ of one or more layers. A change of insulator was 1.31 eV off (root mean square), where 0.5 was allowed and predicting no change gives 1.28. The values were 1.0 eV off, and the worst, one each of TiO₂ and ZnO, 2.5 eV. Three changes of channel on silica were 0.95 eV off, against 0.57. Six conduction edges by internal photoemission were from 0.4 eV too low to 1.4 eV too high. These figures are from before hydrogen was tethered to the anions in the melt. The channel's gap, which the barrier for electrons subtracts, is unchecked, as are the density, the permittivity and the bonds.", "properties": {}}, "caveats": ["The barriers rest on the dipoles of the film's faces, which the potential and the assumed amount of hydrogen set, and the standard errors leave that out. The potential feels no long-range field, and nothing keeps a film unpolarised. So a stack's barriers are for the film's middle, between faces whose own can differ by 2 eV. An insulator that is grown on a sheet may meet it quite differently, and its screening of the sheet's gap isn't included.", "A stack has a gap if r²SCAN gives it over 0.3 eV at its one k-point. The others are averaged in, and the mean is unsound if they are the majority.", "By our own rule, a cell is partly crystallised if its cations' strongest Bragg peak is over half a perfect crystal's. Glassy ones have 0.15 to 0.4 of it, and some lie between.", "The hybrid's gaps of these glasses can miss those of real films by about 2 eV either way. Silica's is 9.9 eV against a measured 8.9 (Afanas'ev and Stesmans, 2000).", "The quick quench leaves defects in some films, such as molecules of water, or silicon with under four anions."], "against_photoemission": "This very pair wasn't compared. In the check's Al₂O₃ on monolayer MoS₂, the insulator's conduction edge over the channel's valence edge is 0.31 eV above one group's measured value, and the barrier for holes is 0.61 eV below one group's measured value. In the check's Al₂O₃ on multilayer MoS₂, the barrier for holes is within 0.1 eV of the median of 2 series of measurements (whose values span 0.0 eV). This design may miss by another amount.", "this_stack": {"electron_barrier_ev": 1.651, "hole_barrier_ev": 3.323, "r2scan_gap_at_one_k_point_ev": 2.104}, "mean_of_all_stacks": {"electron_barrier_ev": 2.324, "hole_barrier_ev": 2.651, "percent_with_a_gap": 100.0}, "partly_crystallised": false, "strongest_bragg_peak_of_the_cations": 0.316, "closest_pair_across_without_hydrogen": {"atoms": "S–O", "angstrom": 3.05}, "hydrogens_on_no_anion": 0, "oxygens_with_two_or_more_hydrogens": 0, "quench_ps": 14.4, "structure_from_learned_potential": {"lattice_angstrom": [[11.0, 0.0, 0.0], [-5.5, 9.526, 0.0], [0.0, 0.0, 27.233]], "sites_fractional": [["Mo", 0.1978, 0.6746, 0.0649], ["S", 0.8659, 0.3431, 0.0072], ["S", 0.8648, 0.3423, 0.1214], ["Mo", 0.3656, 0.0085, 0.065], ["S", 0.032, 0.6758, 0.0077], ["S", 0.031, 0.6743, 0.122], ["Mo", 0.1976, 0.1761, 0.0653], ["S", 0.8647, 0.8419, 0.0078], ["S", 0.8632, 0.8419, 0.1218], ["Mo", 0.3644, 0.5086, 0.0646], ["S", 0.0314, 0.1754, 0.0079], ["S", 0.0299, 0.1758, 0.1221], ["Mo", 0.5312, 0.8415, 0.0645], ["S", 0.1981, 0.5089, 0.0076], ["S", 0.1982, 0.5084, 0.1219], ["Mo", 0.5318, 0.3418, 0.064], ["S", 0.1987, 0.0098, 0.009], ["S", 0.1979, 0.0089, 0.1222], ["Mo", 0.6973, 0.6751, 0.0646], ["S", 0.3635, 0.3413, 0.0075], ["S", 0.3664, 0.343, 0.1215], ["Mo", 0.8639, 0.0085, 0.0646], ["S", 0.531, 0.6749, 0.0075], ["S", 0.5309, 0.6753, 0.1217], ["Mo", 0.6992, 0.175, 0.0639], ["S", 0.3641, 0.8415, 0.0078], ["S", 0.365, 0.8416, 0.1219], ["Mo", 0.8653, 0.5089, 0.0644], ["S", 0.5311, 0.1744, 0.0071], ["S", 0.5348, 0.1766, 0.1205], ["Mo", 0.0307, 0.8411, 0.0652], ["S", 0.6984, 0.5093, 0.0074], ["S", 0.6982, 0.5086, 0.1214], ["Mo", 0.0317, 0.3425, 0.0647], ["S", 0.6977, 0.0074, 0.0071], ["S", 0.6974, 0.0086, 0.1215], ["O", 0.9727, 0.2648, 0.5106], ["Al", 0.8028, 0.0403, 0.7291], ["Al", 0.6485, 0.0065, 0.3375], ["Al", 0.3975, 0.6689, 0.5089], ["O", 0.4827, 0.1461, 0.5892], ["O", 0.6207, 0.5155, 0.4515], ["O", 0.2421, 0.958, 0.5309], ["Al", 0.2359, 0.553, 0.3406], ["O", 0.7959, 0.7284, 0.5068], ["O", 0.6255, 0.6933, 0.3782], ["Al", 0.2392, 0.8992, 0.7656], ["O", 0.0664, 0.7069, 0.4127], ["O", 0.4305, 0.8148, 0.5516], ["Al", 0.6835, 0.748, 0.7335], ["O", 0.3798, 0.229, 0.3112], ["Al", 0.626, 0.655, 0.4845], ["Al", 0.5902, 0.1123, 0.4336], ["Al", 0.0384, 0.549, 0.2888], ["O", 0.8528, 0.4331, 0.2729], ["O", 0.8235, 0.1624, 0.7758], ["Al", 0.2907, 0.3097, 0.3372], ["O", 0.1247, 0.9396, 0.9048], ["Al", 0.7775, 0.5325, 0.2998], ["Al", 0.2752, 0.28, 0.6083], ["Al", 0.3684, 0.2298, 0.4306], ["O", 0.0761, 0.0807, 0.8155], ["O", 0.6244, 0.8747, 0.7176], ["O", 0.2937, 0.5192, 0.8079], ["Al", 0.4556, 0.8437, 0.7045], ["O", 0.9511, 0.1689, 0.4084], ["O", 0.652, 0.3515, 0.533], ["O", 0.5262, 0.7282, 0.4597], ["O", 0.783, 0.1907, 0.3306], ["O", 0.0396, 0.4681, 0.4554], ["O", 0.1758, 0.7174, 0.7771], ["Al", 0.4157, 0.291, 0.2471], ["O", 0.3364, 0.6598, 0.7105], ["Al", 0.1931, 0.0784, 0.5057], ["O", 0.9707, 0.6625, 0.3136], ["O", 0.4557, 0.8926, 0.6419], ["O", 0.3089, 0.6341, 0.397], ["O", 0.7253, 0.3079, 0.6282], ["O", 0.216, 0.6323, 0.6244], ["O", 0.8967, 0.4228, 0.8182], ["O", 0.2762, 0.3162, 0.2331], ["Al", 0.5834, 0.5147, 0.3889], ["Al", 0.509, 0.7686, 0.3966], ["O", 0.1246, 0.5071, 0.2422], ["O", 0.4977, 0.663, 0.6292], ["O", 0.5694, 0.6001, 0.7653], ["Al", 0.1812, 0.4968, 0.6741], ["O", 0.2935, 0.4535, 0.3102], ["O", 0.218, 0.6858, 0.3106], ["Al", 0.8803, 0.8704, 0.5469], ["Al", 0.4114, 0.4636, 0.7841], ["O", 0.2435, 0.1493, 0.6531], ["Al", 0.921, 0.2766, 0.4473], ["O", 0.521, 0.6135, 0.5363], ["O", 0.9406, 0.8372, 0.6007], ["Al", 0.0643, 0.7933, 0.3592], ["O", 0.4356, 0.1811, 0.8984], ["O", 0.2857, 0.7419, 0.4775], ["Al", 0.4941, 0.189, 0.527], ["O", 0.9862, 0.2485, 0.2725], ["O", 0.7861, 0.1315, 0.6759], ["O", 0.5057, 0.0545, 0.4927], ["O", 0.2873, 0.3239, 0.7476], ["O", 0.2895, 0.0189, 0.8158], ["Al", 0.8244, 0.2583, 0.2679], ["O", 0.5928, 0.218, 0.8056], ["O", 0.1262, 0.9268, 0.7226], ["O", 0.0059, 0.9993, 0.5051], ["O", 0.1849, 0.1044, 0.434], ["O", 0.7999, 0.3789, 0.7285], ["O", 0.0211, 0.1226, 0.723], ["O", 0.5899, 0.9716, 0.4038], ["O", 0.1687, 0.1955, 0.5571], ["O", 1.0, 0.4118, 0.6471], ["O", 0.4668, 0.1574, 0.4026], ["Al", 0.1705, 0.6391, 0.4308], ["O", 0.9606, 0.8831, 0.3716], ["La", 0.2374, 0.9418, 0.6465], ["O", 0.8305, 0.0038, 0.5641], ["O", 0.1143, 0.1865, 0.3455], ["O", 0.7061, 0.1528, 0.2248], ["O", 0.0525, 0.433, 0.3457], ["O", 0.4559, 0.3778, 0.5992], ["La", 0.6585, 0.0677, 0.6024], ["Al", 0.617, 0.3587, 0.5983], ["O", 0.7902, 0.6996, 0.6979], ["O", 0.7554, 0.2607, 0.4459], ["Al", 0.5457, 0.5643, 0.5948], ["O", 0.4994, 0.0319, 0.3129], ["La", 0.9338, 0.623, 0.75], ["Al", 0.0097, 0.9673, 0.7607], ["Al", 0.3958, 0.7317, 0.6105], ["Al", 0.19, 0.2309, 0.6979], ["O", 0.9911, 0.5261, 0.5502], ["Al", 0.7838, 0.8099, 0.3429], ["Al", 0.9677, 0.2346, 0.3394], ["O", 0.398, 0.3727, 0.392], ["Al", 0.8496, 0.6925, 0.6391], ["O", 0.1021, 0.4531, 0.7348], ["O", 0.3765, 0.2216, 0.4944], ["Al", 0.0388, 0.066, 0.3948], ["O", 0.2521, 0.5148, 0.5292], ["Al", 0.1638, 0.3759, 0.2525], ["O", 0.6912, 0.478, 0.3556], ["Al", 0.0322, 0.5595, 0.6127], ["O", 0.6029, 0.4336, 0.2529], ["O", 0.7037, 0.5565, 0.6063], ["O", 0.0107, 0.8258, 0.802], ["Al", 0.8348, 0.3126, 0.6757], ["La", 0.8219, 0.5142, 0.4806], ["Al", 0.4034, 0.1001, 0.3404], ["Al", 0.9914, 0.1324, 0.5385], ["O", 0.2181, 0.3641, 0.6519], ["Al", 0.7563, 0.2774, 0.7834], ["Al", 0.1185, 0.9623, 0.8436], ["Al", 0.3509, 0.893, 0.5129], ["Al", 0.3589, 0.852, 0.3194], ["O", 0.988, 0.6578, 0.6521], ["Al", 0.2387, 0.6021, 0.7658], ["O", 0.4239, 0.3459, 0.8295], ["O", 0.8285, 0.9036, 0.7579], ["Al", 0.0802, 0.4534, 0.5192], ["O", 0.4916, 0.8117, 0.3338], ["O", 0.4292, 0.1587, 0.2182], ["O", 0.3737, 0.9382, 0.7231], ["Al", 0.4426, 0.1822, 0.835], ["La", 0.071, 0.2821, 0.7971], ["O", 0.7807, 0.9602, 0.3331], ["O", 0.7644, 0.699, 0.2905], ["O", 0.2491, 0.9253, 0.344], ["H", 0.3532, 0.0943, 0.1977], ["H", 0.645, 0.4365, 0.2214], ["H", 0.6838, 0.6805, 0.271], ["H", 0.6163, 0.148, 0.2221], ["H", 0.0436, 0.9061, 0.9259], ["H", 0.3547, 0.1068, 0.9145], ["H", 0.8791, 0.4342, 0.8519], ["H", 0.4378, 0.3747, 0.8635]]}, "structure_after_r2scan": {"lattice_angstrom": [[11.0, 0.0, 0.0], [-5.5, 9.526, 0.0], [0.0, 0.0, 27.233]], "sites_fractional": [["Mo", 0.2564, 0.6763, 0.0683], ["S", 0.9239, 0.3435, 0.0107], ["S", 0.9225, 0.342, 0.1256], ["Mo", 0.424, 0.0099, 0.0677], ["S", 0.0899, 0.6756, 0.0106], ["S", 0.0896, 0.6761, 0.1256], ["Mo", 0.2565, 0.1768, 0.068], ["S", 0.9223, 0.8423, 0.0107], ["S", 0.9229, 0.8427, 0.1252], ["Mo", 0.4231, 0.5097, 0.068], ["S", 0.09, 0.1767, 0.0106], ["S", 0.0893, 0.1758, 0.1254], ["Mo", 0.5901, 0.8431, 0.0681], ["S", 0.2563, 0.5097, 0.0109], ["S", 0.2567, 0.5096, 0.1256], ["Mo", 0.5896, 0.3424, 0.0673], ["S", 0.2571, 0.0099, 0.0108], ["S", 0.2554, 0.0083, 0.1244], ["Mo", 0.756, 0.6758, 0.068], ["S", 0.4227, 0.3432, 0.0103], ["S", 0.4242, 0.3435, 0.1249], ["Mo", 0.9231, 0.0097, 0.0678], ["S", 0.5896, 0.6763, 0.0108], ["S", 0.5898, 0.6763, 0.1256], ["Mo", 0.7567, 0.1761, 0.0676], ["S", 0.4232, 0.8424, 0.0107], ["S", 0.4236, 0.8437, 0.1255], ["Mo", 0.9234, 0.5094, 0.0682], ["S", 0.5901, 0.1759, 0.0099], ["S", 0.5909, 0.1767, 0.1243], ["Mo", 0.0892, 0.8419, 0.0677], ["S", 0.7571, 0.5098, 0.0106], ["S", 0.7556, 0.5085, 0.1254], ["Mo", 0.0899, 0.343, 0.0682], ["S", 0.7563, 0.0091, 0.0104], ["S", 0.757, 0.0103, 0.1253], ["O", 0.9569, 0.2651, 0.5096], ["Al", 0.7896, 0.0398, 0.7282], ["Al", 0.6362, 0.0075, 0.3367], ["Al", 0.383, 0.6691, 0.5079], ["O", 0.4665, 0.1464, 0.5884], ["O", 0.6059, 0.5133, 0.4497], ["O", 0.2249, 0.9565, 0.5296], ["Al", 0.2234, 0.5533, 0.3388], ["O", 0.7803, 0.7258, 0.5053], ["O", 0.6124, 0.6932, 0.3769], ["Al", 0.2233, 0.8999, 0.7664], ["O", 0.0519, 0.7058, 0.4108], ["O", 0.4142, 0.8141, 0.5508], ["Al", 0.667, 0.747, 0.7328], ["O", 0.3654, 0.2278, 0.3088], ["Al", 0.6097, 0.6519, 0.4831], ["Al", 0.5745, 0.1113, 0.4328], ["Al", 0.0264, 0.5498, 0.2864], ["O", 0.8407, 0.4324, 0.271], ["O", 0.806, 0.1606, 0.775], ["Al", 0.2768, 0.3081, 0.3354], ["O", 0.1108, 0.9507, 0.9066], ["Al", 0.7651, 0.5329, 0.2975], ["Al", 0.2574, 0.2802, 0.6075], ["Al", 0.3526, 0.2293, 0.4297], ["O", 0.0585, 0.0806, 0.8154], ["O", 0.6094, 0.875, 0.7164], ["O", 0.275, 0.5166, 0.8074], ["Al", 0.4398, 0.8437, 0.7043], ["O", 0.9377, 0.1705, 0.4074], ["O", 0.6353, 0.3515, 0.5324], ["O", 0.5109, 0.7266, 0.4584], ["O", 0.7714, 0.1917, 0.3297], ["O", 0.0242, 0.4687, 0.4544], ["O", 0.1604, 0.7177, 0.7773], ["Al", 0.4064, 0.2928, 0.2448], ["O", 0.3188, 0.6598, 0.7099], ["Al", 0.1761, 0.0769, 0.5048], ["O", 0.9585, 0.6622, 0.3116], ["O", 0.4375, 0.8911, 0.6416], ["O", 0.2946, 0.6333, 0.3956], ["O", 0.7084, 0.3057, 0.6277], ["O", 0.2004, 0.6301, 0.6232], ["O", 0.8791, 0.4197, 0.8176], ["O", 0.2662, 0.3175, 0.2309], ["Al", 0.5697, 0.5137, 0.3871], ["Al", 0.4957, 0.7685, 0.3954], ["O", 0.1121, 0.5064, 0.2398], ["O", 0.4838, 0.6641, 0.6282], ["O", 0.5488, 0.5997, 0.764], ["Al", 0.1641, 0.4971, 0.6737], ["O", 0.2789, 0.4518, 0.3085], ["O", 0.2067, 0.6858, 0.3082], ["Al", 0.8611, 0.8691, 0.5455], ["Al", 0.3929, 0.4615, 0.7834], ["O", 0.2253, 0.1496, 0.6524], ["Al", 0.9057, 0.2773, 0.4463], ["O", 0.5069, 0.6132, 0.5354], ["O", 0.9173, 0.8361, 0.6001], ["Al", 0.0505, 0.7928, 0.3575], ["O", 0.4238, 0.1844, 0.8986], ["O", 0.2709, 0.742, 0.4761], ["Al", 0.4778, 0.1887, 0.5261], ["O", 0.9742, 0.2487, 0.2712], ["O", 0.7726, 0.1317, 0.6749], ["O", 0.4894, 0.0541, 0.4919], ["O", 0.2682, 0.3214, 0.7473], ["O", 0.2735, 0.0199, 0.8165], ["Al", 0.8121, 0.2573, 0.2669], ["O", 0.5754, 0.2166, 0.8049], ["O", 0.1118, 0.9292, 0.7232], ["O", 0.9888, 0.9982, 0.5041], ["O", 0.169, 0.1043, 0.4328], ["O", 0.7826, 0.3777, 0.7279], ["O", 0.0017, 0.1204, 0.7225], ["O", 0.5769, 0.9718, 0.4031], ["O", 0.1516, 0.1943, 0.5562], ["O", 0.9832, 0.4133, 0.6466], ["O", 0.4509, 0.1559, 0.4016], ["Al", 0.1559, 0.6386, 0.4293], ["O", 0.947, 0.8824, 0.3702], ["La", 0.2248, 0.9442, 0.6479], ["O", 0.8117, 0.0038, 0.562], ["O", 0.1001, 0.1857, 0.3443], ["O", 0.6907, 0.1452, 0.2258], ["O", 0.0404, 0.4338, 0.3439], ["O", 0.4382, 0.3767, 0.5984], ["La", 0.6434, 0.0666, 0.602], ["Al", 0.5987, 0.3555, 0.5981], ["O", 0.7757, 0.6985, 0.6982], ["O", 0.7394, 0.2606, 0.4454], ["Al", 0.5301, 0.5632, 0.5941], ["O", 0.4868, 0.0323, 0.3122], ["La", 0.9189, 0.6213, 0.7507], ["Al", 0.9926, 0.9662, 0.7612], ["Al", 0.3801, 0.7312, 0.6098], ["Al", 0.1707, 0.2295, 0.6974], ["O", 0.9763, 0.5269, 0.5491], ["Al", 0.7703, 0.8098, 0.3415], ["Al", 0.9559, 0.2361, 0.3383], ["O", 0.3836, 0.3716, 0.3903], ["Al", 0.8333, 0.6923, 0.6388], ["O", 0.0843, 0.4547, 0.7343], ["O", 0.3599, 0.2205, 0.4935], ["Al", 0.0231, 0.0653, 0.3935], ["O", 0.2374, 0.5143, 0.5274], ["Al", 0.1521, 0.3758, 0.2506], ["O", 0.6767, 0.4781, 0.3529], ["Al", 0.017, 0.5607, 0.6119], ["O", 0.5935, 0.4358, 0.2507], ["O", 0.6868, 0.5537, 0.6067], ["O", 0.9966, 0.8268, 0.8028], ["Al", 0.8187, 0.312, 0.6751], ["La", 0.8085, 0.515, 0.4807], ["Al", 0.3899, 0.1004, 0.339], ["Al", 0.9746, 0.1316, 0.5373], ["O", 0.1999, 0.3635, 0.6516], ["Al", 0.7386, 0.2753, 0.7827], ["Al", 0.1027, 0.9645, 0.8446], ["Al", 0.3347, 0.8923, 0.512], ["Al", 0.3464, 0.8521, 0.3183], ["O", 0.9751, 0.6614, 0.6509], ["Al", 0.222, 0.6016, 0.7655], ["O", 0.41, 0.3469, 0.829], ["O", 0.8113, 0.9012, 0.758], ["Al", 0.0653, 0.4533, 0.5182], ["O", 0.4788, 0.8118, 0.3327], ["O", 0.4297, 0.1643, 0.2172], ["O", 0.3571, 0.9369, 0.7236], ["Al", 0.4271, 0.1834, 0.8351], ["La", 0.0525, 0.282, 0.7979], ["O", 0.7681, 0.9608, 0.3326], ["O", 0.7532, 0.7007, 0.2889], ["O", 0.2356, 0.9246, 0.3423], ["H", 0.3536, 0.0915, 0.1986], ["H", 0.6363, 0.4332, 0.2198], ["H", 0.6788, 0.6882, 0.267], ["H", 0.6019, 0.1432, 0.2231], ["H", 0.0302, 0.9101, 0.9277], ["H", 0.3448, 0.1092, 0.9153], ["H", 0.8617, 0.4314, 0.8514], ["H", 0.4243, 0.3769, 0.8629]]}, "definitions": "The barrier for holes is the channel's valence edge less the insulator's, and that for electrons is the insulator's conduction edge less the channel's. By our own rule, the glass's valence edge passes over one filled level for every 20 anions, which in oxides usually puts it 0.2 to 0.7 eV under the highest, and with nitrogen can put it further. Its conduction edge passes over up to as many empty levels that are spread over fewer than ten atoms.", "run_times": ["r²SCAN and HSE06 on the channel in our DFT code, 2 runs (3 to 12 atoms): 8 to 30 s each on 16 vCPUs (AMD EPYC, Intel Xeon).", "melt, quench and vibrations of the glass with PET-MAD, 6 runs (120 atoms): 2,777 to 2,895 s each on 4 vCPUs (AMD EPYC).", "r²SCAN relaxation of the glass in our DFT code, 6 runs (120 atoms): 106 to 367 s each on 16 vCPUs (AMD EPYC, Intel Xeon).", "levels of the glass in our DFT code, once with HSE06 and twice with dielectric-dependent PBE0, 6 runs (120 atoms): 172 to 497 s each on 16 vCPUs (AMD EPYC, Intel Xeon).", "melt and quench of the film with PET-MAD, 16 runs (142 atoms): 2,081 to 4,354 s each on 4 vCPUs (AMD EPYC).", "relaxation of the sheet on the film with PET-MAD and D3, 16 runs (178 atoms): 449 to 817 s each on 4 vCPUs (AMD EPYC).", "r²SCAN+rVV10 relaxation of the stack in our DFT code, 16 runs (178 atoms): 58 to 168 s each on 16 vCPUs (AMD EPYC, Intel Xeon)."]}